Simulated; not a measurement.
{"material": "amorphous Ga₂₂Te₅₃S₂₅", "nominal_atomic_percent": {"Ga": 22.0, "S": 25.0, "Te": 53.0}, "how_its_cells_were_made": "A learned potential (a NEP) cooled 6 melts of about 100 atoms (starting temperature 1200 K) at 0.7 K/ps, under 0.3 GPa, and another, PET-MAD, annealed them. VASP, in r²SCAN+rVV10 without spin, then relaxed each glass's atoms and volume at 0 K. The melts were cooled under a load, which was chosen to bring six trial glasses near their measured densities. So fast a quench leaves more disorder than a real glass has, and the composition may really crystallise or unmix.", "caution": "Some of these results are doubtful; see the notes after them.", "cell": "Number 1 of 6. One cell's values scatter about the glass's.", "atoms_in_the_cell": {"Ga": 22, "S": 25, "Te": 53}, "structure": {"method": "A learned potential's quench, last relaxed in r²SCAN+rVV10 by our DFT code.", "cubic_cell_side_angstrom": 14.569, "positions_angstrom": {"Ga": [[4.34, 11.62, 10.45], [10.13, 7.63, 12.58], [13.33, 8.82, 2.42], [6.49, 1.62, 13.67], [5.38, 0.53, 10.31], [12.97, 13.24, 12.91], [0.18, 0.44, 6.53], [10.33, 11.78, 13.71], [1.17, 11.54, 12.31], [1.73, 14.16, 10.12], [13.31, 9.8, 13.73], [8.15, 9.16, 0.62], [8.34, 6.72, 9.49], [12.4, 1.95, 12.23], [9.66, 0.31, 13.47], [8.35, 12.78, 10.32], [13.56, 2.46, 8.97], [3.47, 14.07, 13.04], [11.95, 5.39, 10.02], [10.14, 9.81, 9.5], [6.98, 9.4, 11.64], [11.07, 6.74, 0.79]], "S": [[12.07, 11.17, 12.31], [6.6, 11.2, 10.2], [11.55, 7.53, 2.78], [9.96, 5.91, 11.08], [11.39, 13.76, 14.54], [9.34, 9.56, 11.72], [8.67, 12.94, 12.62], [5.7, 14.34, 12.47], [8.89, 7.1, 14.41], [0.6, 12.2, 10.16], [0.39, 12.97, 13.85], [10.05, 12.0, 9.1], [13.08, 0.09, 11.14], [10.18, 2.04, 12.17], [0.69, 9.4, 12.7], [2.09, 0.87, 11.91], [8.82, 8.5, 8.21], [13.32, 3.67, 10.94], [3.89, 13.58, 9.28], [3.46, 11.81, 12.58], [8.15, 0.95, 0.47], [12.23, 7.65, 13.53], [0.97, 1.21, 8.59], [9.88, 10.56, 0.95], [13.43, 10.67, 1.23]], "Te": [[5.36, 5.89, 0.11], [4.53, 11.47, 5.71], [7.35, 12.54, 6.04], [11.01, 12.89, 5.28], [2.53, 9.17, 5.55], [9.49, 5.03, 3.58], [1.58, 5.51, 12.84], [8.42, 4.63, 7.84], [4.55, 4.37, 8.58], [13.68, 7.36, 10.45], [11.34, 4.84, 7.58], [1.18, 6.22, 8.98], [0.33, 11.96, 4.6], [8.29, 12.04, 3.47], [14.39, 4.39, 7.3], [6.17, 7.08, 10.82], [3.92, 2.07, 7.16], [6.12, 13.46, 1.96], [1.03, 7.37, 2.09], [2.23, 0.07, 4.93], [2.5, 4.69, 4.46], [6.19, 1.44, 5.77], [12.1, 2.57, 1.73], [4.54, 7.41, 6.2], [5.69, 3.84, 4.43], [11.6, 0.68, 8.7], [1.72, 2.35, 3.28], [0.01, 5.92, 4.24], [2.14, 11.32, 1.9], [6.05, 9.97, 13.98], [3.44, 9.31, 9.56], [7.64, 0.4, 9.1], [8.24, 6.4, 5.6], [11.04, 10.11, 5.67], [4.56, 3.02, 11.06], [13.69, 9.43, 5.02], [13.33, 12.85, 7.01], [3.39, 14.51, 1.03], [4.42, 2.52, 0.45], [13.29, 2.09, 5.1], [10.39, 4.23, 0.42], [4.71, 11.14, 2.68], [14.01, 2.06, 14.37], [0.25, 4.92, 0.67], [5.17, 6.94, 2.66], [12.52, 9.09, 8.59], [10.77, 1.45, 6.1], [1.63, 10.62, 8.0], [7.45, 8.51, 3.13], [6.38, 9.71, 6.76], [7.18, 3.44, 11.92], [3.33, 7.49, 13.63], [7.43, 3.52, 2.39]]}}, "density": {"method": "The volume that VASP's r²SCAN+rVV10 gave after the learned potential's quench.", "known_error": "It was about 4% under the measured density in 32 chalcogenide glasses and films.", "g_per_cm3": 4.89}, "thermal_conductivity": {"method": "Calculated by the harmonic theory of Allen and Feldman, in r²SCAN+rVV10 without spin, by our plane-wave PAW DFT code. That relaxed the cell's atoms again at its volume, to 0.003 eV/Å, and found its force constants by perturbation theory, at 420 eV and Γ. They were interpolated to 4×4×4 wavevectors. The long-ranged forces of the Born charges are left out in this cell, where the filled and empty levels at that k-point, which may be a defect's, lie within 0.5 eV, and the levels there are smeared by 0.05 eV. A mode's diffusivity sums its couplings to the others by the heat flux, and we gave that sum's delta function a Gaussian's standard deviation of 0.38 meV, which is four spacings of the lower half of the modes. The modes have Bose–Einstein statistics, and the structure is frozen at every temperature. Anharmonicity, the long free paths of sound waves, any electrons' heat and a film's interfaces are left out.", "known_error": "It usually reads low, and it failed its check on changes. For about 35 chalcogenide glasses and films at room temperature, it gave a median of about 0.75 of the measured value, and 0.6 to 1.15 for eight in ten. Most bulk selenides read about 0.7, as did Ge₂Sb₂Te₅, the best-measured film, while one laboratory's films and two Te-rich glasses mostly read high. It followed the changes among bulk Ge–Ga–Se glasses, but among like tellurides it did worse than assuming none. Other temperatures are unchecked, and many such glasses soften or crystallise below 600 K.", "at_300_k_w_per_m_k": 0.135, "along_x_y_and_z_at_300_k_w_per_m_k": [0.141, 0.137, 0.127], "by_temperature_w_per_m_k": {"100 K": 0.122, "150 K": 0.129, "200 K": 0.132, "250 K": 0.134, "300 K": 0.135, "400 K": 0.136, "500 K": 0.136, "600 K": 0.137}}, "notes_on_the_results": {"caution": ["Some or all of this glass's cells have partly unmixed, into domains about as wide as a cell. So the values can depend on the cell's size, and needn't be a uniform glass's. "]}, "run_times": ["r²SCAN+rVV10 relaxation, perturbation theory and Allen–Feldman sums in our DFT code (100 atoms): 2,957 s on 16 vCPUs (AMD EPYC)."]}